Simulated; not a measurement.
{"formula": "ZrO2", "space_group": "Pca2_1", "property": "a dopant's or impurity's charge states, levels and formation energy", "of": {"defect": "S on O's site", "site": ["O", "4a", 0.1342, 0.4323, 0.3583]}, "series": ["Guests on O's site in ZrO2 (Pca2_1)", "S on O's site in different crystals"], "results": {"r²SCAN": {"method": {"name": "r²SCAN supercell at one k-point, searched from several starting structures in PBEsol, corrected for its size, and set against HSE06's band edges, with the energies of the states that are stable or nearly so from a larger supercell of 192 atoms", "program": "VASP 6.6.1 for the supercells and the alignment of the band edges, and our DFT code for the host's permittivities, gap in HSE06 and competing phases, with our own scripts for the search, the relaxations and the size correction", "known_error": "As it's run here, against 16 measured levels of s and p elements on a site (12 in Si or Ge), this method was 0.09 eV off on average, or 7% of the gap (34% at worst), where guessing mid-gap is 31% off. That passed our mark. It gave no value for 2 more. The tests of the method as it's run here weren't blind: the calculation, and our rules for which values count, were refined after results on those cases had been seen, though nothing was fitted to them. Formation energies were checked only for 8 interstitial 3d metals in Si, and were 0.43 eV (16%) from measured ones on average, and mostly too low.", "formation_energies": "They are VASP's, all lowered by 0.14 eV, which is our DFT code's difference from it on single points at a charge of 0, each with its own elements. That is because VASP's PAW files here are lighter."}, "values": {"host_band_gap_in_HSE06_eV": 5.5, "stable_charges": [4, 2, 0], "further_charges_may_be_stable": true, "transition_levels": [{"charges": "+4/+2", "above_valence_band_eV": 1.43, "below_conduction_band_eV": 4.07}, {"charges": "+2/0", "above_valence_band_eV": 1.87, "below_conduction_band_eV": 3.63}], "formation_energy_with_fermi_level_at_valence_band_top_eV": {"+4": -4.41, "+3": -2.18, "+2": -1.55, "+1": 0.64, "0": 2.18}, "formation_energy_with_fermi_level_in_mid_gap_eV": 2.18, "growth_for_these_energies": {"favours_the_defect": "most", "chemical_potentials_from_elements_at_0_K_eV": {"S": -1.89, "O": -4.68}, "in_equilibrium_with": ["solid ZrOS from the Materials Project"]}, "capture_of_a_carrier": {"charge_before": 2, "captures": "electron", "zero_phonon_line_eV": 3.31, "relaxation_energy_eV": 2.62, "mean_phonon_energy_meV": 40, "huang_rhys_factor": 65.8, "classical_barrier_to_nonradiative_capture_eV": 0.04, "emission_peak_if_radiative_eV": null, "emission_width_at_300_K_eV": null}}, "bader_charges": {"method": "Bader's partition of r²SCAN's density in our DFT code, on VASP's structures and spins, in units of e. They are usually much smaller than formal charges.", "by_the_cell's_charge": {"+4": {"guest": 1.16, "atom_that_it_replaces": -1.34, "nearest_neighbours": [{"element": "O", "count": 2, "mean_charge": -1.29, "in_the_perfect_crystal": -1.34}]}, "+2": {"guest": -0.09, "atom_that_it_replaces": -1.34, "nearest_neighbours": [{"element": "O", "count": 1, "mean_charge": -1.21, "in_the_perfect_crystal": -1.34}]}, "0": {"guest": -1.12, "atom_that_it_replaces": -1.34, "nearest_neighbours": [{"element": "Zr", "count": 3, "mean_charge": 2.59, "in_the_perfect_crystal": 2.69}, {"element": "O", "count": 5, "mean_charge": -1.34, "in_the_perfect_crystal": -1.35}]}, "−2": {"guest": -1.15, "atom_that_it_replaces": -1.34, "nearest_neighbours": [{"element": "Zr", "count": 3, "mean_charge": 2.52, "in_the_perfect_crystal": 2.69}, {"element": "O", "count": 5, "mean_charge": -1.34, "in_the_perfect_crystal": -1.35}]}}}, "second_code": {"method": "Our DFT code repeated the stable states in r²SCAN as single points on VASP's structures and spins, with its own PAW files and its own energies of the elements. It then searched each for a lower electronic state, with the spin free and the atoms held. The structures, the band edges, any change in a larger supercell and any hydrogen-like estimate are taken from the first calculation, so those aren't checked.", "levels_above_valence_band": {"(+4/+2)": {"VASP_eV": 1.43, "dft_eV": 1.44, "difference_as_percent_of_the_gap": 0.3}, "(+2/0)": {"VASP_eV": 1.87, "dft_eV": 1.88, "difference_as_percent_of_the_gap": 0.2}}, "formation_energy_from_the_elements_in_mid_gap": {"VASP_eV": 5.11, "dft_eV": 4.97, "difference_as_percent": -2.8}, "search_by_charge": {"+4": "It found no state more than 0.05 eV lower.", "+2": "It found no state more than 0.05 eV lower.", "0": "It found no state more than 0.05 eV lower.", "−2": "It found no state more than 0.05 eV lower."}}, "g0w0": {"method": "Our DFT code ran G₀W₀ from r²SCAN, without spin–orbit coupling, on the host's own cell, with a k-mesh of 3×3×3, and on the defect's closed shells, with the supercell's 96 sites and one k-point. A closed shell's quasiparticle gives the level with the atoms held, and our own code corrects that for the cell's size, taking its charge as a point. VASP's energy of the relaxation that follows is added where an electron leaves, and subtracted where one arrives. A level that takes several electrons at once is the mean of its steps. These levels weren't converged in the cell's size or checked against measurements, and a d or f level can depend strongly on the functional from which G₀W₀ starts.", "host's_gap_eV": 5.74, "levels": {"(+4/+2)": {"r²SCAN's_level_as_percent_of_HSE06's_gap": 26, "G₀W₀'s_level_above_its_valence_band_eV": 1.3, "as_percent_of_its_gap": 23, "steps": [{"from_charge": 4, "to_charge": 3, "G₀W₀'s_level_with_the_atoms_held_eV": 4.33, "change_in_a_larger_supercell_eV": -0.16}, {"from_charge": 2, "to_charge": 3, "G₀W₀'s_level_with_the_atoms_held_eV": -0.24, "r²SCAN's_relaxation_energy_eV": 0.52, "change_in_a_larger_supercell_eV": -0.08}]}, "(+2/0)": {"r²SCAN's_level_as_percent_of_HSE06's_gap": 34, "G₀W₀'s_level_above_its_valence_band_eV": 1.9, "as_percent_of_its_gap": 33, "steps": [{"from_charge": 2, "to_charge": 1, "G₀W₀'s_level_with_the_atoms_held_eV": 4.94, "r²SCAN's_relaxation_energy_eV": 2.62, "change_in_a_larger_supercell_eV": 0.05}, {"from_charge": 0, "to_charge": 1, "G₀W₀'s_level_with_the_atoms_held_eV": 0.71, "r²SCAN's_relaxation_energy_eV": 0.72}]}}}}, "HSE06": {"method": {"name": "HSE06 supercell at one k-point, with the atoms relaxed from where r²SCAN left them after a search in PBEsol, and corrected for its size, with r²SCAN's changes of energy in a larger supercell of 192 atoms", "program": "Our DFT code, after the semilocal runs in VASP 6.6.1, with our own scripts for the search, the relaxations and the size correction", "known_error": "As it's run here, against 18 measured levels of s and p elements on a site (13 in Si or Ge), this method was 0.08 eV off on average, or 9% of the gap (36% at worst), and mostly too high, where guessing mid-gap is 32% off. That passed our mark. The tests of the method as it's run here weren't blind: the calculation, and our rules for which values count, were refined after results on those cases had been seen, though nothing was fitted to them."}, "values": {"host_band_gap_eV": 5.53, "stable_charges": null, "transition_levels": [{"charges": "+4/+2", "above_valence_band_eV": 1.52, "below_conduction_band_eV": 4.01}, {"charges": "+2/0", "above_valence_band_eV": 2.01, "below_conduction_band_eV": 3.52}, {"charges": "0/-2", "above_valence_band_eV": null, "below_conduction_band_eV": null}]}}, "DD-RSH-CAM": {"method": {"name": "DD-RSH-CAM supercell at one k-point, with the atoms relaxed from where r²SCAN left them after a search in PBEsol, and corrected for its size, with r²SCAN's changes of energy in a larger supercell of 192 atoms", "program": "Our DFT code, after the semilocal runs in VASP 6.6.1, with our own scripts for the search, the relaxations and the size correction", "known_error": "As it's run here, against 16 measured levels of s and p elements on a site (13 in Si or Ge), this method was 0.10 eV off on average, or 10% of the gap (42% at worst), and mostly too high, where guessing mid-gap is 31% off. That passed our mark. It gave no value for 2 more. The tests of the method as it's run here weren't blind: the calculation, and our rules for which values count, were refined after results on those cases had been seen, though nothing was fitted to them."}, "values": {"host_band_gap_eV": 6.48, "stable_charges": null, "transition_levels": [{"charges": "+4/+2", "above_valence_band_eV": 2.16, "below_conduction_band_eV": 4.32}, {"charges": "+2/0", "above_valence_band_eV": 2.67, "below_conduction_band_eV": 3.81}, {"charges": "0/-1", "above_valence_band_eV": 5.74, "below_conduction_band_eV": 0.74}, {"charges": "-1/-2", "above_valence_band_eV": null, "below_conduction_band_eV": null}], "capture_of_a_carrier": {"charge_before": -1, "captures": "hole", "zero_phonon_line_eV": 5.74, "relaxation_energy_eV": 1.11, "mean_phonon_energy_meV": null, "huang_rhys_factor": null, "classical_barrier_to_nonradiative_capture_eV": null, "emission_peak_if_radiative_eV": 4.63, "emission_width_at_300_K_eV": null}}}}, "formation_energy_from_the_elements_in_mid_gap": {"about": "The guest comes from its element at 0 K, and any atom that it replaces returns to its own, so no compound limits their chemical potentials. The Fermi level is in the middle of HSE06's gap, and each method has its own lowest charge there. The elements have r²SCAN's structures and magnetic orders in each method, but for weak moments and moves worth under 0.05 eV, and any change that r²SCAN found in a larger supercell is added in each. Unless it's noted otherwise, the r²SCAN and rev-vdW-DF2 values are VASP's, shifted by our DFT code's difference from it on single points in r²SCAN. The HSE06 value comes from the same code and supercells as its levels, with no dispersion forces. The rev-vdW-DF2 value comes from single points in VASP on r²SCAN's structures and spins, at each charge within 0.5 eV of the lowest in r²SCAN. HSE06's and rev-vdW-DF2's formation energies haven't been checked against measurements.", "r²SCAN": {"program": "VASP, shifted towards our DFT code", "charge": 0, "energy_eV": 4.97}, "HSE06": {"program": "our DFT code", "charge": 0, "energy_eV": 4.8, "by_charge_with_fermi_level_at_valence_band_top_eV": {"+4": -2.27, "+2": 0.78, "0": 4.8}}, "rev-vdW-DF2": {"program": "VASP, shifted towards our DFT code", "charge": 0, "energy_eV": 4.8}, "agreement": {"on_the_sign": "they agree", "spread_eV": 0.17, "spread_as_percent_of_the_mean_size": 4}}, "explaining_quantities": {"about": "These are for the first supercell, and the charges that came out stable, except those whose energy is only an estimate. Each functional relaxes from the last one's structure, and stops once it's predicted to gain under 8 meV more (16 in r²SCAN, after its first step), so distances may be a few hundredths of an Å off its own minimum, or still the last one's. One k-point can split bonds that should be equal, by as much as 6% for a soft centre in a narrow gap, and so a splitting of that size doesn't show a real distortion. A guest's move off its site may be false too. Orbitals are Kohn–Sham ones at the supercell's one k-point, which misses the band edges, and count from that functional's own valence-band top with no correction for the cell's charge, so they aren't transition levels. The nearest atoms needn't all be bonded.", "host_band_edges_on_r²SCAN's_structure_with_the_mean_potentials_aligned": {"r²SCAN": {"valence_band_top_eV": 0.0, "conduction_band_bottom_eV": 4.39}, "HSE06": {"valence_band_top_eV": -0.73, "conduction_band_bottom_eV": 4.77}}, "host_static_permittivity_in_r²SCAN_principal_values": [21.9, 27.6, 28.1], "r²SCAN": {"moments_and_shares": "within VASP's atomic spheres", "nearest_atoms_of_the_replaced_atom_Å": {"Zr": [2.04, 2.16, 2.16], "O": [2.54]}, "by_charge": {"+4": {"nearest_atoms_Å": {"O": [1.61], "Zr": [2.37, 2.53]}, "guest_off_its_site_Å": 1.21, "largest_move_of_a_host_atom_Å": 0.7, "the_cell's_moment_μB": 0, "highest_filled_orbital": {"eV": -0.07, "percent_on_the_guest": 17}, "lowest_empty_orbital": {"eV": 3.48, "percent_on_the_guest": 15}}, "+2": {"nearest_atoms_Å": {"O": [1.69], "Zr": [2.43, 2.45, 2.54]}, "guest_off_its_site_Å": 0.26, "largest_move_of_a_host_atom_Å": 0.82, "the_cell's_moment_μB": 0, "highest_filled_orbital": {"eV": 0.03, "percent_on_the_guest": 26}, "lowest_empty_orbital": {"eV": 3.77, "percent_on_the_guest": 25}}, "0": {"no_atom_moved_in_this_functional": true, "nearest_atoms_Å": {"Zr": [2.37, 2.43, 2.52, 2.93], "O": [2.61, 2.72, 2.72, 2.82, 2.83, 2.94]}, "guest_off_its_site_Å": 0.47, "largest_move_of_a_host_atom_Å": 0.35, "the_cell's_moment_μB": 0, "highest_filled_orbital": {"eV": 0.69, "percent_on_the_guest": 43}, "lowest_empty_orbital": {"eV": 4.38, "percent_on_the_guest": 0}}, "-2": {"is_settled": false, "nearest_atoms_Å": {"Zr": [2.4, 2.43, 2.52, 2.99], "O": [2.66, 2.74, 2.78, 2.86, 2.87, 2.97, 2.99]}, "guest_off_its_site_Å": 0.4, "largest_move_of_a_host_atom_Å": 0.65, "the_cell's_moment_μB": 0, "highest_filled_orbital": {"eV": 3.32, "percent_on_the_guest": 1}, "lowest_empty_orbital": {"eV": 4.37, "percent_on_the_guest": 0}}}}, "HSE06": {"moments_and_shares": "Hirshfeld's and Voronoi's, in our DFT code", "nearest_atoms_of_the_replaced_atom_Å": {"Zr": [2.04, 2.15, 2.16], "O": [2.54]}, "by_charge": {"+4": {"is_settled": false, "nearest_atoms_Å": {"Zr": [2.38, 2.52]}, "guest_off_its_site_Å": 1.22, "largest_move_of_a_host_atom_Å": 0.72, "the_cell's_moment_μB": 0, "highest_filled_orbital": {"eV": 0.09, "percent_on_the_guest": 32}, "lowest_empty_orbital": {"eV": 4.68, "percent_on_the_guest": 25}}, "+2": {"is_settled": false, "nearest_atoms_Å": {"O": [1.67], "Zr": [2.42, 2.45, 2.54]}, "guest_off_its_site_Å": 0.26, "largest_move_of_a_host_atom_Å": 0.85, "the_cell's_moment_μB": 0, "highest_filled_orbital": {"eV": 0.17, "percent_on_the_guest": 36}, "lowest_empty_orbital": {"eV": 5.05, "percent_on_the_guest": 28}}, "0": {"is_settled": false, "nearest_atoms_Å": {"Zr": [2.36, 2.42, 2.5], "O": [2.61, 2.72, 2.74, 2.83, 2.84, 2.95]}, "guest_off_its_site_Å": 0.45, "largest_move_of_a_host_atom_Å": 0.35, "the_cell's_moment_μB": 0, "highest_filled_orbital": {"eV": 0.87, "percent_on_the_guest": 50}, "lowest_empty_orbital": {"eV": 5.51, "percent_on_the_guest": 2}}, "-2": {"is_settled": false, "nearest_atoms_Å": {"Zr": [2.41, 2.44, 2.51], "O": [2.66, 2.73, 2.78, 2.86, 2.86, 2.96, 3.0]}, "guest_off_its_site_Å": 0.4, "largest_move_of_a_host_atom_Å": 0.64, "the_cell's_moment_μB": 0, "highest_filled_orbital": {"eV": 3.86, "percent_on_the_guest": 1}, "lowest_empty_orbital": {"eV": 5.5, "percent_on_the_guest": 2}}, "-4": {"is_settled": false, "nearest_atoms_Å": {"Zr": [2.41, 2.45, 2.49], "O": [2.68, 2.75, 2.82, 2.9, 2.9, 2.95]}, "guest_off_its_site_Å": 0.25, "largest_move_of_a_host_atom_Å": 0.67, "the_cell's_moment_μB": 0, "highest_filled_orbital": {"eV": 4.42, "percent_on_the_guest": 2}, "lowest_empty_orbital": {"eV": 5.53, "percent_on_the_guest": 1}}}}, "DD-RSH-CAM": {"moments_and_shares": "Hirshfeld's and Voronoi's, in our DFT code", "nearest_atoms_of_the_replaced_atom_Å": {"Zr": [2.04, 2.13, 2.17], "O": [2.54]}, "by_charge": {"+4": {"is_settled": false, "nearest_atoms_Å": {"O": [1.58], "Zr": [2.38, 2.52]}, "guest_off_its_site_Å": 1.22, "largest_move_of_a_host_atom_Å": 0.72, "the_cell's_moment_μB": 0, "highest_filled_orbital": {"eV": 0.3, "percent_on_the_guest": 37}, "lowest_empty_orbital": {"eV": 5.61, "percent_on_the_guest": 24}}, "+2": {"is_settled": false, "nearest_atoms_Å": {"O": [1.65], "Zr": [2.43, 2.47, 2.54]}, "guest_off_its_site_Å": 0.24, "largest_move_of_a_host_atom_Å": 0.87, "the_cell's_moment_μB": 0, "highest_filled_orbital": {"eV": 0.35, "percent_on_the_guest": 41}, "lowest_empty_orbital": {"eV": 6.03, "percent_on_the_guest": 26}}, "0": {"is_settled": false, "nearest_atoms_Å": {"Zr": [2.37, 2.43, 2.5], "O": [2.61, 2.72, 2.75, 2.81, 2.84, 2.96]}, "guest_off_its_site_Å": 0.45, "largest_move_of_a_host_atom_Å": 0.37, "the_cell's_moment_μB": 0, "highest_filled_orbital": {"eV": 1.12, "percent_on_the_guest": 54}, "lowest_empty_orbital": {"eV": 6.45, "percent_on_the_guest": 2}}, "-1": {"is_settled": false, "nearest_atoms_Å": {"Zr": [2.4, 2.45, 2.52], "O": [2.7, 2.84, 2.84, 2.89, 2.92, 2.99, 3.0]}, "guest_off_its_site_Å": 0.41, "largest_move_of_a_host_atom_Å": 0.74, "the_cell's_moment_μB": 1, "moment_on_the_guest_μB": 0.02, "highest_filled_orbital": {"eV": 4.46, "percent_on_the_guest": 2}, "lowest_empty_orbital": {"eV": 6.34, "percent_on_the_guest": 3}}, "-2": {"is_settled": false, "nearest_atoms_Å": {"Zr": [2.41, 2.45, 2.51], "O": [2.66, 2.73, 2.8, 2.85, 2.87, 2.95]}, "guest_off_its_site_Å": 0.39, "largest_move_of_a_host_atom_Å": 0.61, "the_cell's_moment_μB": 0, "highest_filled_orbital": {"eV": 4.19, "percent_on_the_guest": 1}, "lowest_empty_orbital": {"eV": 6.44, "percent_on_the_guest": 2}}, "-4": {"is_settled": false, "nearest_atoms_Å": {"Zr": [2.42, 2.46, 2.48], "O": [2.68, 2.76, 2.84, 2.89, 2.9, 2.97]}, "guest_off_its_site_Å": 0.24, "largest_move_of_a_host_atom_Å": 0.63, "the_cell's_moment_μB": 0, "highest_filled_orbital": {"eV": 4.77, "percent_on_the_guest": 2}, "lowest_empty_orbital": {"eV": 6.47, "percent_on_the_guest": 1}}}}}, "structure": {"host": {"relaxed_in": "r²SCAN", "relaxed_by": "our DFT code", "cell": {"a": 5.286, "b": 5.072, "c": 5.097}, "sites": [["Zr", "4a", 0.0306, 0.2335, 0], ["O", "4a", 0.1342, 0.4323, 0.3583], ["O", "4a", 0.2294, 0.9637, 0.7512]], "starting_structure": "a calculated one from the Materials Project"}, "defect_in_r²SCAN": {"supercell_vectors_Å": [[10.572, 0.0, 0.0], [5.286, -10.144, 0.0], [5.286, 0.0, -10.195]], "the_16_nearest_atoms_from_the_guest_by_charge_Å": {"+4": [["O", 0.45, -0.28, 1.5], ["O", 1.43, 0.15, -0.73], ["Zr", 1.2, -2.04, -0.23], ["Zr", -1.86, 1.71, -0.1], ["O", -0.25, 2.39, 1.17], ["O", -2.14, 0.33, 1.59], ["O", -0.16, 2.28, -1.44], ["O", -0.23, -2.79, 1.12], ["Zr", -1.41, -1.41, 2.43], ["O", -0.17, -2.77, -1.54], ["Zr", 1.41, 1.49, 2.48], ["Zr", 1.28, 1.36, -2.8], ["O", 0.39, -0.4, -3.33], ["O", -3.27, 0.38, -0.9], ["Zr", -1.4, -1.48, -2.87], ["O", 3.07, 0.35, 1.68]], "+2": [["O", 1.66, 0.31, -0.12], ["Zr", -1.25, 1.92, 0.8], ["Zr", 1.69, -1.56, 0.85], ["Zr", -0.78, -1.28, -2.05], ["O", 0.47, 2.6, -0.59], ["O", 0.49, -2.61, -0.61], ["O", -2.73, 0.57, -0.01], ["O", 1.1, -0.29, 2.62], ["O", 0.95, -0.17, -2.69], ["O", -2.11, -2.12, -0.6], ["Zr", 1.81, 1.55, -1.96], ["O", -1.61, 0.6, 2.56], ["O", -1.67, 0.46, -2.64], ["O", 0.31, 2.55, 2.01], ["O", 0.33, -2.64, 1.99], ["Zr", -0.73, -1.13, 3.23]], "0": [["Zr", -0.74, 2.2, 0.45], ["Zr", 2.21, -0.93, 0.39], ["Zr", -0.33, -0.9, -2.33], ["O", 1.0, -2.22, -0.96], ["O", -2.5, 1.02, -0.29], ["O", -1.73, -1.86, -0.99], ["O", -1.16, 1.02, 2.36], ["O", 1.6, 0.11, 2.33], ["Zr", -0.25, -0.77, 2.82], ["O", 0.86, -2.28, 1.64], ["O", 2.88, 0.84, -0.35], ["O", -1.86, -1.8, 1.61], ["O", 0.92, 2.87, -0.88], ["Zr", -0.61, -3.13, 0.34], ["O", -1.19, 0.86, -2.88], ["O", 1.45, 0.15, -2.89]], "-2, not settled": [["Zr", -0.74, 2.23, 0.48], ["Zr", 2.17, -1.01, 0.41], ["Zr", -0.4, -0.99, -2.28], ["O", 0.97, -2.3, -0.92], ["O", -2.54, 1.0, -0.27], ["O", -1.74, -1.95, -0.94], ["O", -1.2, 0.94, 2.41], ["O", 1.59, -0.01, 2.39], ["O", 2.85, 0.77, -0.34], ["Zr", -0.28, -0.82, 2.86], ["O", 0.82, -2.34, 1.67], ["O", -1.88, -1.84, 1.65], ["O", 0.84, 2.87, -0.9], ["O", 1.41, 0.08, -2.86], ["O", -1.23, 0.78, -2.86], ["Zr", -0.64, -3.21, 0.37]]}}}, "notes": {"on all the methods": ["Charges from +4 to −4 were calculated, in a supercell of 96 atoms whose images lie 10.6 Å apart. There, at one mean-value k-point, away from Γ, VASP relaxed 235 defect structures with PBEsol, and then, with r²SCAN, the best at each charge that the defect held. A relaxation stops, often at its first step in the second functional, once it is predicted to gain under 4 meV more in the first or 8 meV in the second (16 after its first step), and that gain is counted. One that runs out of steps may have up to 50 meV left. The size correction (after Kumagai and Oba) uses a static permittivity of 22 to 28 by axis. Of the structures in PBEsol, 76 began from random distortions on the reported site, at charges of +4, +2, +1, 0, −1, −2 and −3, and 15 of these came to no usable end. Where PBEsol left other forms near the best there, the lowest few were relaxed in r²SCAN too. Last, 13 in PBEsol began from the best structure of a nearby charge. That stage, with its finds carried to nearby charges, lowered the first supercell's own state by 0.40 eV at −1, 0.63 eV at −2 and 0.31 eV at −4. Since the first supercell's size can decide between close structures, two more of them, at a charge of +4, were relaxed in r²SCAN in a larger one too. No clearly lower state came of that. Each of two sites of O had its own search through the charges. The numbers here are for the site O1, on which the defect costs least in r²SCAN, to within 0.1 eV, in mid-gap.", "The levels on the other site are only for information, and are from r²SCAN's energies in the first supercell, counted from HSE06's valence-band top. On O2 it costs 0.71 eV more in mid-gap, and has (+4/+2) at 1.77 eV; (+2/0) at 1.95 eV; (0/−2) at 4.91 eV.", "An electron that might trap itself beside it wasn't sought.", "Only the nearest neighbours are listed, so longer bonds may be left out.", "An element's sites are numbered in the order in which the structure lists them.", "Every value leaves out spin–orbit coupling, which in r²SCAN hardly changes the host's gap.", "The host was relaxed with its symmetry kept. On a coarser k-mesh that both codes took, VASP's gap with the supercell's PAW files differs from our DFT code's in HSE06 by +0.004 eV (+0.1%), and in DD-RSH-CAM by +0.013 eV (+0.2%).", "DD-RSH-CAM's share of exact exchange comes from the electronic permittivity in r²SCAN, and wasn't made self-consistent. Fitted to the screening in the random-phase approximation on r²SCAN's bands, its inverse range is 1.49 Å⁻¹.", "The search can still miss a lower structure. In 91 settled defects of a random sample, twelve further random starting structures at each charge that they held lowered the least energy at some Fermi level by over 0.1 eV in 11, in r²SCAN's first supercell. The median of those falls was 0.4 eV (17% of the gap), and the largest 1.9 eV. Counting unstable charges too, 27 of 424 states fell by over 0.1 eV. This record's values include no such further random structures.", "At a charge of −1 and −4, the stage with random starts replaced the search's earlier state, for a gain of under 0.5 eV. That earlier state didn't go on to any larger supercell or hybrid, where it could be the lower. ", "To scale any error here, 0.1 eV is 1.8% of this crystal's gap in HSE06. The tests and other runs of ours that the methods' notes cite mostly used earlier builds of the programs."], "on r²SCAN": ["Aligned by the mean electrostatic potential, HSE06's valence-band top lies 0.73 eV below r²SCAN's, and its conduction-band bottom 0.38 eV above r²SCAN's, whose gap is 4.39 eV with the supercell's settings. Unless it is said below, a deep level stays put while those edges move, so its depth changes by that edge's shift.", "With r²SCAN, VASP also relaxed the states that are stable or nearly so in a larger supercell, of 192 atoms whose images lie 14.4 Å apart, and corrected them likewise. That changed their energies by +0.20 eV at +4, +0.05 eV at +3, −0.03 eV at +2, +0.02 eV at +1, +0.02 eV at 0, 0.00 eV at −1, +0.04 eV at −2, −0.08 eV at −3 and −0.04 eV at −4. The results include those changes, while the structures and the relaxation that follows a capture are the first cell's. Any other charge takes the change of the nearest one that was repeated. Counting from the valence-band top, the first cell alone gave (+4/+2) at 1.54 eV; (+2/0) at 1.84 eV; (0/−2) at 5.03 eV. Not all of that is settled. A still larger cell might move (+4/+2) by up to as much again, either way.", "The level (+4/+2) takes more than one electron at once (negative U), and there the charge +3 lies 0.80 eV higher. The level (+2/0) takes more than one electron at once (negative U), and there the charge +1 lies 0.32 eV higher.", "At a charge of 0, it has 3 Zr at 2.37 to 2.52 Å and 5 O at 2.61 to 2.83 Å, where O had 3 Zr at 2.04 to 2.16 Å and 5 O at 2.54 to 3.00 Å, and lies 0.5 Å off the site. At a charge of +2, it has 1 O at 1.69 Å, where O had 3 Zr at 2.04 to 2.16 Å (of which 3 Zr are now 2.43 to 2.54 Å away), and lies 0.3 Å off the site, and one O atom has moved 0.8 Å towards the defect's site. At a charge of −2, it has 3 Zr at 2.40 to 2.52 Å and 5 O at 2.66 to 2.87 Å, where O had 3 Zr at 2.04 to 2.16 Å and 5 O at 2.54 to 3.00 Å, and lies 0.4 Å off the site. At a charge of +4, it has 2 O at 1.60 Å, where O had 3 Zr at 2.04 to 2.16 Å (of which 3 Zr are now 2.37 to 3.51 Å away), and lies 1.2 Å off the site, and one Zr atom has moved 0.7 Å away from the defect's site.", "At a charge of +2 the defect can capture an electron from the conduction-band bottom, which frees 3.31 eV. The atoms then move, by 6.2 amu^½ Å in mass-weighted distance, and give 2.62 eV to phonons, so the emission peaks at 0.68 eV. Of that relaxation, 0.28 eV is the correction for the cell's size, mostly for the ions' polarisation beyond it. The motion and its forces are only those within the cell. By the forces that set off that motion, the phonons' mean energy is 40 meV, and so the Huang–Rhys factor is 66. That makes the band 0.76 eV wide at half its height in the cold, and 0.95 eV at 300 K. The two states' parabolas cross 0.04 eV up, which is the classical barrier to capture without light. Any error in HSE06's gap passes into these energies. This capture is at the level (+2/+1), 2.19 eV above the valence-band top and 3.31 eV below the conduction-band bottom. That isn't among the levels above, since the state at a charge of +1 misses being stable by 0.32 eV where it comes nearest. In that state, with one unpaired electron and 67% of the atoms' spin on one S and one O, it has 3 Zr at 2.38 to 2.53 Å and 5 O at 2.50 to 2.87 Å, where O had 3 Zr at 2.04 to 2.16 Å and 4 O at 2.54 to 3.00 Å, and lies 0.4 Å off the site. Stiff modes rule the phonons' mean energy, so the Huang–Rhys factor is a lower bound. By these energies so much of what the capture frees goes to phonons that it would hardly give light, so its peak and width are only for information. The electron is taken from its band's edge, though by this method it first traps itself in this crystal, by perhaps 0.28 eV, which would lower the zero-phonon line by as much. In our tests of an earlier version of this method in GaN, emission peaks were 0.15 to 0.9 eV too low, or 4 to 26% of its gap.", "The search stops at a charge of +4, though the defect may have more electrons to lose. So a level may be missing, and the formation energy too high where the Fermi level is low. Runs beyond it were made, but some didn't settle or moved atoms too far out for this cell.", "At a charge of −2, but for the move of the conduction-band bottom to HSE06's, electrons are bound hardly more deeply than in the perfect crystal, if at all, and may lie on the host. So that charge isn't counted. Whether a charge more negative than 0 is stable isn't known, since that turns on an energy that this method can't give.", "These numbers aren't settled, and are only for information. With the Fermi level at the valence-band top, the formation energy came out at 7.25 eV at a charge of −1, 12.26 eV at −2, 17.81 eV at −3 and 23.56 eV at −4. Counted from the valence-band top, the runs put the level (0/−2) at 5.04 eV.", "O₂ is taken as no richer than at 1000 K and 1 bar, and all else is at 0 K. With the Fermi level less than 1.10 eV above the valence-band top its energy is below zero, so it would form until it had pushed the Fermi level back.", "The size correction reaches 1.6 eV in the first supercell, so the energy at a charge of +4 is less sure. HSE06 often makes so wide a gap too narrow, by a few tenths of an eV or, in the widest, by over 2 eV, so levels may lie further from one edge or both than is given, and one just inside the true gap may be missed. The edges' error also passes into the formation energies of charged states, and of those with a shallow or localised carrier.", "The chemical potentials rest on energies at 0 K in r²SCAN, by our DFT code, of the elements, the host and any competing phases, each relaxed within its symmetry and searched for lower magnetic states in small cells. Those phases were picked from lists of known and predicted crystals by earlier calculations and learned potentials' estimates, so one may have been missed. Unmeasured cells that seem to be only the host with a little of the guest weren't counted.", "The formation energy depends only on the difference between the two chemical potentials, and other pairs may give the same.", "Between the charges 0 and −2 this S's Bader charge changes by only 0.03 e, so the carriers that make that difference probably lie mostly on the host's atoms."], "on HSE06": ["Our DFT code then relaxed the perfect cell and nine of the defect's structures in HSE06, on the same lattice. The perfect cell's atoms moved by up to 0.02 Å, which gained 0.05 eV, and the defect's structures were given the same moves beforehand. The valence-band top and the gap of 5.53 eV are HSE06's by our DFT code for the crystal's own cell, whose atoms were relaxed likewise, but on a k-mesh and with its symmetry kept. That widened the gap by 0.03 eV.", "The study in r²SCAN has these doubts. At a charge of −2, but for the move of the conduction-band bottom to HSE06's, electrons are bound hardly more deeply than in the perfect crystal, if at all, and may lie on the host. So that charge isn't counted. Whether a charge more negative than 0 is stable isn't known, since that turns on an energy that this method can't give. The hybrid started only from its structures, so a level beside a charge of −2 isn't settled here either.", "A charge of −4 isn't counted, since its last carriers may belong to the host, and stay near the defect only in so small a cell. But it may be a real state of the defect.", "At each structure's end our DFT code searched for a lower electronic state, with the net spin free. The atoms were held in that search, so it can miss a state that is lower only once they have moved. For the states that count it found none more than 0.03 eV lower.", "With r²SCAN, VASP also relaxed the states that are stable or nearly so in a larger supercell, of 192 atoms whose images lie 14.4 Å apart, and corrected them likewise. That changed their energies by +0.20 eV at +4, +0.05 eV at +3, −0.03 eV at +2, +0.02 eV at +1, +0.02 eV at 0, 0.00 eV at −1, +0.04 eV at −2, −0.08 eV at −3 and −0.04 eV at −4. HSE06 wasn't run in that cell, and its energies at those charges are given the same changes. A still larger cell might move a level by up to as much again, either way. Any other charge takes the change of the nearest one that was repeated.", "As the Fermi level rises through the gap, the defect's charge seems to go from +4 to +2, then 0, then −2, then −4. (+4/+2) lies 1.52 eV above the valence-band top and 4.01 eV below the conduction-band bottom. It takes more than one electron at once (negative U), and there the charge +3 lies 1.01 eV higher. (+2/0) lies 2.01 eV above the valence-band top and 3.52 eV below the conduction-band bottom. It takes more than one electron at once (negative U), and there the charge +1 lies 0.55 eV higher. (0/−2) isn't settled, and came out 5.11 eV above the valence-band top and 0.42 eV below the conduction-band bottom. It takes more than one electron at once, but there the charge −1 lies 0.03 eV higher, so near that a negative U isn't shown. (−2/−4) isn't settled, and came out 5.37 eV above the valence-band top and 0.16 eV below the conduction-band bottom. It takes more than one electron at once (negative U), and there the charge −3 lies 0.21 eV higher.", "Counting from the valence-band top, the study from r²SCAN's energies, in HSE06's gap of 5.50 eV on r²SCAN's structure, has (+4/+2) at 1.43 eV; (+2/0) at 1.87 eV; (0/−2) at 5.04 eV. Not all of that study's levels are settled.", "At a charge of 0, it has 3 Zr at 2.36 to 2.50 Å and 5 O at 2.61 to 2.84 Å, where O had 3 Zr at 2.04 to 2.16 Å and 5 O at 2.54 to 3.00 Å, and lies 0.4 Å off the site. At a charge of +2, it has 1 O at 1.67 Å, where O had 3 Zr at 2.04 to 2.16 Å (of which 3 Zr are now 2.42 to 2.54 Å away), and lies 0.3 Å off the site, and one O atom has moved 0.8 Å towards the defect's site. At a charge of −2, it has 3 Zr at 2.41 to 2.51 Å and 5 O at 2.66 to 2.86 Å, where O had 3 Zr at 2.04 to 2.16 Å and 5 O at 2.54 to 3.00 Å, and lies 0.4 Å off the site. At a charge of +4, it has 2 O at 1.58 Å, where O had 3 Zr at 2.04 to 2.16 Å (of which 3 Zr are now 2.38 to 3.54 Å away), and lies 1.2 Å off the site, and one Zr atom has moved 0.7 Å away from the defect's site. At a charge of −4, it has 3 Zr at 2.41 to 2.49 Å and 5 O at 2.68 to 2.90 Å, where O had 3 Zr at 2.04 to 2.16 Å and 5 O at 2.54 to 2.85 Å, and lies 0.3 Å off the site.", "The defect's own relaxation in HSE06 gained 0.04 eV at +4, 0.04 eV at +3, 0.02 eV at +2, 0.03 eV at +1, 0.01 eV at 0, 0.03 eV at −1, 0.03 eV at −2, 0.06 eV at −3 and 0.16 eV at −4.", "The following capture's numbers are only for information, and aren't settled, since one of its two states isn't counted as stable. At a charge of −2 the defect can capture a hole from the valence-band top, which frees 5.08 eV. The atoms then move, by 9.5 amu^½ Å in mass-weighted distance, and give 1.03 eV to phonons, so the emission peaks at 4.05 eV. Of that relaxation, 0.22 eV is the correction for the cell's size, mostly for the ions' polarisation beyond it. The motion and its forces are only those within the cell. By the forces that set off that motion, the phonons' mean energy is 52 meV, and so the Huang–Rhys factor is 20. That makes the band 0.54 eV wide at half its height in the cold, and 0.62 eV at 300 K. The two states' parabolas cross 4.0 eV up, which is the classical barrier to capture without light. Any error in HSE06's gap passes into these energies. This capture is at the level (−1/−2), 5.08 eV above the valence-band top and 0.45 eV below the conduction-band bottom. That isn't among the levels above, since the state at a charge of −1 misses being stable by 0.03 eV where it comes nearest. In that state, with one unpaired electron and 63% of the atoms' spin on two Zr, it has 3 Zr at 2.40 to 2.53 Å and 5 O at 2.70 to 2.91 Å, where O had 3 Zr at 2.04 to 2.16 Å and 4 O at 2.54 to 3.00 Å, and lies 0.4 Å off the site, and one Zr atom has moved 0.7 Å away from the defect's site.", "That near the conduction-band bottom, and at so high a charge, (−2/−4) may not lie in the gap at all, given the error of the correction for the cell's size. The search stops at a charge of +4, though the defect may have more electrons to lose. So a level may be missing where the Fermi level is low. Runs beyond it were made, but some didn't settle or moved atoms too far out for this cell.", "HSE06 often makes so wide a gap too narrow, by a few tenths of an eV or, in the widest, by over 2 eV, so levels may lie further from one edge or both than is given, and one just inside the true gap may be missed."], "on DD-RSH-CAM": ["Our DFT code then relaxed the perfect cell and nine of the defect's structures in DD-RSH-CAM, on the same lattice. The perfect cell's atoms moved by up to 0.06 Å, which gained 0.20 eV, and the defect's structures were given the same moves beforehand. The valence-band top and the gap of 6.48 eV are DD-RSH-CAM's by our DFT code for the crystal's own cell, whose atoms were relaxed likewise, but on a k-mesh and with its symmetry kept. That widened the gap by 0.08 eV. DD-RSH-CAM's share of exact exchange falls from 100% at short range to 20% at long range, which is the inverse of the crystal's electronic permittivity, and is half way between at 0.3 Å. Where a band edge is made of d levels whose shell isn't full, DD-RSH-CAM's gap can be far too wide: by 1 to 3 eV in the monoxides from MnO to NiO (Liu et al., 2020, J. Phys.: Condens. Matter 32, 015502). In our tests it is 0.7 eV too wide in TiO₂, whose shell is empty, and in LiCoO₂, whose cobalt has no moment, it is 6.5 eV where HSE06 gives 4.2.", "The study in r²SCAN has these doubts. At a charge of −2, but for the move of the conduction-band bottom to HSE06's, electrons are bound hardly more deeply than in the perfect crystal, if at all, and may lie on the host. So that charge isn't counted. Whether a charge more negative than 0 is stable isn't known, since that turns on an energy that this method can't give. The hybrid started only from its structures, so a level beside a charge of −2 isn't settled here either.", "A charge of −4 isn't counted, since its last carriers may belong to the host, and stay near the defect only in so small a cell. But it may be a real state of the defect.", "At each structure's end our DFT code searched for a lower electronic state, with the net spin free. The atoms were held in that search, so it can miss a state that is lower only once they have moved. For the states that count it found none more than 0.03 eV lower.", "With r²SCAN, VASP also relaxed the states that are stable or nearly so in a larger supercell, of 192 atoms whose images lie 14.4 Å apart, and corrected them likewise. That changed their energies by +0.20 eV at +4, +0.05 eV at +3, −0.03 eV at +2, +0.02 eV at +1, +0.02 eV at 0, 0.00 eV at −1, +0.04 eV at −2, −0.08 eV at −3 and −0.04 eV at −4. DD-RSH-CAM wasn't run in that cell, and its energies at those charges are given the same changes. A still larger cell might move a level by up to as much again, either way. Any other charge takes the change of the nearest one that was repeated.", "As the Fermi level rises through the gap, the defect's charge seems to go from +4 to +2, then 0, then −1, then −2, then −4. (+4/+2) lies 2.16 eV above the valence-band top and 4.32 eV below the conduction-band bottom. It takes more than one electron at once (negative U), and there the charge +3 lies 1.03 eV higher. (+2/0) lies 2.67 eV above the valence-band top and 3.81 eV below the conduction-band bottom. It takes more than one electron at once (negative U), and there the charge +1 lies 0.62 eV higher. (0/−1) lies 5.74 eV above the valence-band top and 0.74 eV below the conduction-band bottom. (−1/−2) isn't settled, and came out 5.74 eV above the valence-band top and 0.73 eV below the conduction-band bottom. (−2/−4) isn't settled, and came out 6.02 eV above the valence-band top and 0.46 eV below the conduction-band bottom. It takes more than one electron at once (negative U), and there the charge −3 lies 0.12 eV higher.", "Counting from the valence-band top, the study from r²SCAN's energies, in HSE06's gap of 5.5 eV, has (+4/+2) at 1.43 eV; (+2/0) at 1.87 eV; (0/−2) at 5.04 eV. That puts (+4/+2) 4.07 eV, (+2/0) 3.63 eV and (0/−2) 0.46 eV below HSE06's conduction-band bottom. Not all of that study's levels are settled.", "At a charge of 0, it has 3 Zr at 2.37 to 2.50 Å and 5 O at 2.61 to 2.84 Å, where O had 3 Zr at 2.03 to 2.17 Å and 5 O at 2.54 to 3.01 Å, and lies 0.5 Å off the site. At a charge of −1, with one unpaired electron and 64% of the atoms' spin on two Zr, it has 3 Zr at 2.40 to 2.52 Å and 5 O at 2.70 to 2.92 Å, where O had 3 Zr at 2.03 to 2.17 Å and 4 O at 2.54 to 3.01 Å, and lies 0.4 Å off the site, and one Zr atom has moved 0.7 Å away from the defect's site. At a charge of +2, it has 1 O at 1.65 Å, where O had 3 Zr at 2.03 to 2.17 Å (of which 3 Zr are now 2.43 to 2.54 Å away), and one O atom has moved 0.9 Å towards the defect's site. At a charge of −2, it has 3 Zr at 2.41 to 2.51 Å and 5 O at 2.66 to 2.87 Å, where O had 3 Zr at 2.03 to 2.17 Å and 5 O at 2.54 to 3.01 Å, and lies 0.4 Å off the site.", "The defect's own relaxation in DD-RSH-CAM gained 0.14 eV at +4, 0.11 eV at +3, 0.08 eV at +2, 0.08 eV at +1, 0.05 eV at 0, 0.10 eV at −1, 0.11 eV at −2, 0.15 eV at −3 and 0.31 eV at −4.", "At a charge of −1 the defect can capture a hole from the valence-band top, which frees 5.74 eV. The atoms then move, by 7.8 amu^½ Å in mass-weighted distance, and give 1.11 eV to phonons, so the emission peaks at 4.63 eV. Of that relaxation, 0.26 eV is the correction for the cell's size, mostly for the ions' polarisation beyond it. The motion and its forces are only those within the cell. Any error in DD-RSH-CAM's gap passes into these energies. So this capture's relaxation probably includes a step from one well to another, which one pair of parabolas doesn't describe, and no phonon energy, Huang–Rhys factor, barrier or width is given. This hybrid's light, as it's calculated here, wasn't checked against measurement.", "The search stops at a charge of +4, though the defect may have more electrons to lose. So a level may be missing where the Fermi level is low. Runs beyond it were made, but some didn't settle or moved atoms too far out for this cell."]}, "run_times": ["HSE06 single point, with a search for lower states, in our DFT code, 2 runs (96 atoms): 512 to 1,095 s each on 8 vCPUs (AMD EPYC).", "HSE06 relaxation, with a search for lower states, in our DFT code, 10 runs (96 atoms): 405 to 3,688 s each on 8 vCPUs (AMD EPYC, Intel Xeon).", "HSE06 band edges of the host in our DFT code (12 atoms): 16 s on 16 vCPUs (AMD EPYC).", "HSE06 relaxation of the host's own cell in our DFT code (12 atoms): 37 s on 8 vCPUs (AMD EPYC).", "HSE06 band edges of the host in our DFT code (12 atoms): 73 s on 8 vCPUs (Intel Xeon).", "DD-RSH-CAM single point, with a search for lower states, in our DFT code, 2 runs (96 atoms): 761 to 825 s each on 8 vCPUs (AMD EPYC, Intel Xeon).", "DD-RSH-CAM relaxation, with a search for lower states, in our DFT code, 10 runs (96 atoms): 855 to 5,212 s each on 8 vCPUs (AMD EPYC, Intel Xeon).", "DD-RSH-CAM band edges of the host in our DFT code (12 atoms): 26 s on 16 vCPUs (AMD EPYC).", "DD-RSH-CAM relaxation of the host's own cell in our DFT code (12 atoms): 79 s on 8 vCPUs (AMD EPYC).", "DD-RSH-CAM band edges of the host in our DFT code (12 atoms): 36 s on 8 vCPUs (AMD EPYC).", "HSE06 single point of a reference in our DFT code, 2 runs (2 to 32 atoms): 10 to 114 s each on 8 vCPUs (AMD EPYC).", "r²SCAN single point, with a search for lower states, in our DFT code, 5 runs (96 atoms): 77 to 183 s each on 8 vCPUs (AMD EPYC, Intel Xeon).", "r²SCAN single point of a reference in our DFT code, 2 runs (2 to 32 atoms): 9 to 12 s each on 8 vCPUs (AMD EPYC).", "G₀W₀ of the host in our DFT code (12 atoms): 18 s on 16 vCPUs (AMD EPYC).", "G₀W₀ of a doped supercell in our DFT code, 3 runs (96 atoms): 86 to 256 s each on 16 vCPUs (AMD EPYC, Intel Xeon)."]}